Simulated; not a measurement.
{"title": "HCl splitting its H–Cl bond, from starts over In and O, on hydroxylated bixbyite In₂O₃(111), with 3.4 bridging OH per nm²", "sort": "an etchant's dissociation", "process": "chemical etching, by neutral molecules or atoms in a vacuum, with no ions, light or solvent", "equation": "the surface + HCl(g) → Cl (on 1 In) + H (on 1 O)", "notation": "A star marks an atom that is bound to the rest of the solid, a dot a dangling bond, and (g) one molecule or atom in the gas.", "surface": "hydroxylated bixbyite In₂O₃(111), with 3.4 bridging OH per nm².", "molecules": ["HCl, hydrogen chloride"], "series": [{"series": "A molecule parts over two of the surface's atoms (the proton's relay: none; the surface: hydroxylated bixbyite In₂O₃(111), with 3.4 bridging OH per nm²; the atoms to which its halves are drawn: In and O)", "what_changes": "the etchant", "here": "HCl"}, {"series": "A molecule parts over two of the surface's atoms (the etchant: HCl; the proton's relay: none; the atoms to which its halves are drawn: a cation and O)", "what_changes": "the surface and its site", "here": "hydroxylated bixbyite In₂O₃(111), with 3.4 bridging OH per nm²; In and O"}], "method": {"slab": "The slab was cut from the bulk crystal, with 3 trilayers, of which the lowest is held. Water was split on it, at places that were sought with the learned potential PET-MAD and ranked in r²SCAN+rVV10. Its back has the same ending, which is held too. For this record DFT relaxed all but the 49 held atoms of the slab's 138 (In₄₈H₁₂O₇₈), in a periodic cell of 14.32 by 14.32 Å at 120° (1.78 nm²) that is 25 Å high. The cell's sides and the held atoms' places were set beforehand, with our DFT code, another plane-wave PAW code.", "dft": "Plane-wave PAW DFT in VASP 6.6.1, with a cutoff of 500 eV, the Γ point alone, Gaussian smearing of 0.01 eV and a dipole correction. Each gas is one molecule in a box, at the same cutoff. The PAW datasets are VASP's Cl_h, H_GW, In_d and O_GW_new, whose projectors are applied in real space on slabs. Structures were converged on r²SCAN+rVV10's own forces, to 0.03 eV/Å unless a doubt says otherwise, by our optimiser, in which a learned potential only chooses the next point. Each energy is then a single point from a fresh start, with its total moment held at a whole number. Where a closed shell on a slab had orbitals that polarise easily, or a narrow gap, a start with opposed moments was tried too, and a triplet if that won, if the gap was narrow or, in r²SCAN+rVV10, if one atom had filled and empty levels close together. A molecule with a small gap was tried at other total moments. Other methods began from r²SCAN+rVV10's moments, and on a slab kept an open shell's total. The lowest state is given, and that search can miss a lower one. The values in HSE06-D3(BJ), rev-vdW-DF2 and RPBE are such single points on r²SCAN+rVV10's structures, and not those methods' own minima or saddles. RPBE has no dispersion term, so can put a state that dispersion binds, as it does a large adsorbed molecule, far too high. Short launches in RPBE start each run, seed its spins, and print the charges of r²SCAN+rVV10's orbitals, which they then hold still. Their energies and forces, of which VASP can warn, aren't used. HSE06's exact exchange is on VASP's coarser grid (PRECFOCK = Fast), which by an estimate puts about 1% of such cases off by 0.02 to 0.05 eV, or over 10% of a small value.", "search": "Paths were searched with the potential PET-MAD (PET-MAD-S 1.6, learned from r²SCAN without spin), with D3(BJ) added. From 5 choices of reacting atoms it relaxed 128 poses with the bonds half made, tried to climb from 8 of them to saddles, and drove the bonds from 16 other starts, and found 16 paths, repeats included. The choices were of these sorts: over two bonded atoms; over two atoms that aren't bonded. One of the lowest paths was then tried in DFT. A lower path, or another reaction altogether, may exist. Any barrier between the gas and the path's start wasn't searched for in DFT. Beside those counts, a second search from 26 new starts, with another learned potential, offered DFT no further path.", "zero_point_terms": "They are harmonic, from the vibrations of 10 atoms at and around the reacting bonds, with all the others held. DFT's are from central differences of 0.03 Å, which soften the turning of an X–H, so that a free H₂'s or HF's reads up to about 200i cm⁻¹. "}, "known_errors": ["This sort of step hasn't been checked against measurements. Where 17 saddles from the same search were set against experiments, mostly for small molecules on silicon and metals, r²SCAN+rVV10's energy from the gas was off by 0.38 eV on average (70% of their mean size), and too low in 16. These checks, and any counts of repeated searches, are from calculations in our DFT code, another code. The quickest 26 of 28 steps that were searched afresh in both codes had the same sort of outcome, though in one a search found only a part of the path. Their r²SCAN+rVV10 barriers and other energies differed by a mean 0.018 eV (under 2%), and by at most 0.05 eV but for two reaction energies (0.13 and 0.28 eV), whose searches probably found different products. The other 2 weren't compared.", "In a random 44 steps with a whole barrier, a harder search from another seed moved that by a mean 0.04 eV (3%), and lowered no highest saddle by over 0.05 eV, but in two it found only a barrier 0.3 or 0.5 eV (5 or 48%) higher. Of eight with a partial or stray path, it lowered one by 1.05 eV (75% of those barriers' mean). Of 11 with no barrier, it gave a saddle in one. ", "Energies are electronic ones, extrapolated to no smearing, with no zero-point, thermal or entropy terms and no spin–orbit coupling. They hold for this slab and coverage, and the slab's size wasn't varied for this case."], "reacting_bonds": {"mechanism_searched": "The molecule's Cl is drawn towards In, but may end elsewhere. Its H is drawn towards O, but may end elsewhere.", "site_and_mechanism": "over two bonded atoms", "bonds_to_break": ["Cl139–H140"], "pairs_that_the_search_drew_together": ["In102–Cl139", "O118–H140"]}, "outcome": "No barrier was found along this path. DFT followed it downhill to the reacted state. It starts 0.37 eV below the reactants apart, with the gas's nearest atom 2.3 Å from one of the surface's.", "values": [{"quantity": "barrier from the path's start to its end", "definition": "No saddle was found, in r²SCAN+rVV10. The other methods didn't test that.", "eV": {"r²SCAN+rVV10": 0.0}}, {"quantity": "reaction energy", "definition": "The energy of the path's end less that of the reactants apart. It's negative where the step releases energy. The product is the minimum in which this path ends, and may not be the lowest.", "eV": {"r²SCAN+rVV10": -1.97, "HSE06-D3(BJ)": -2.03, "rev-vdW-DF2": -1.68, "RPBE": -1.14}, "agreement": "The slab's 3 methods with dispersion agree on the sign, and span 0.35 eV, or 18% of r²SCAN+rVV10's value. RPBE, without dispersion, has the same sign as r²SCAN+rVV10.", "zero_point_term_to_add_eV": {"r²SCAN+rVV10": 0.15}}], "notes": ["A separate search over sites and conformers found no product of this equation alone that lies more than 0.05 eV below this path's."], "states": {"about": "All of these are r²SCAN+rVV10's, unless a key names another method. An atom's number is its place in the cell, and a bonded neighbour is any atom within about 1.3 times the sum of the covalent radii, which at a saddle can be a mere contact. Energies count from the surface before the step, with any arriving gas far away. Stiff vibrations are the harmonic ones above 1300 cm⁻¹, of the atoms around the reacting bonds alone. A slab's gap and edges are those of the whole thin slab at its k-points, surface states and underside included, so they aren't the material's own. Where a molecule has no bound empty level, its LUMO is a state of its box. The dipole is the whole cell's, and is positive where its positive end is on top. Bader's charges are from VASP's smooth valence density, in basins that critic2 found, and in tests lay up to 0.23 e from those of our DFT code (about 6% of Si's, and 10% of H's). ", "in_order": [{"state": "the surface before the step", "is": "a minimum", "bonded_neighbours_Å": {"In102": "O100 2.07, O118 2.10, O78 2.20, O99 2.21, O98 2.23", "O118": "In102 2.10, In106 2.14, In109 2.16"}, "bader_charges_e": {"In102": 1.87, "O118": -1.22}, "gap_eV": {"r²SCAN+rVV10": 1.73, "HSE06-D3(BJ)": 2.7}, "band_edges_from_the_vacuum_eV": {"r²SCAN+rVV10": {"highest_filled": -5.78, "lowest_empty": -4.04}, "HSE06-D3(BJ)": {"highest_filled": -6.47, "lowest_empty": -3.77}}, "dipole_e_Å": -0.02}, {"state": "the arriving gas", "is": "a molecule of HCl", "lengths_Å": {"Cl139–H140": 1.28}, "stiff_vibrations_per_cm": [2979], "bonded_neighbours_Å": {"Cl139": "H140 1.28", "H140": "Cl139 1.28"}, "bader_charges_e": {"Cl139": -0.3, "H140": 0.3}, "homo_lumo_gap_eV": {"r²SCAN+rVV10": 7.79, "HSE06-D3(BJ)": 8.3}}, {"state": "the path's start", "is": "no minimum, but the point from which DFT's free relaxation began, as the potential's search placed it", "energy_eV": -0.37, "lengths_Å": {"Cl139–H140": 1.29, "In102–Cl139": 4.49, "O118–H140": 2.3}}, {"state": "the path's end", "is": "a minimum", "energy_eV": -1.97, "lengths_Å": {"Cl139–H140": 2.43, "In102–Cl139": 2.5, "O118–H140": 0.97}, "stiff_vibrations_per_cm": [3634], "bonded_neighbours_Å": {"In102": "O100 2.09, O99 2.20, O98 2.23, O78 2.25, O118 2.35, Cl139 2.50", "O118": "H140 0.97, In109 2.21, In106 2.22, In102 2.35", "Cl139": "In102 2.50", "H140": "O118 0.97"}, "bader_charges_e": {"In102": 1.89, "O118": -1.31, "Cl139": -0.69, "H140": 0.66, "sum over the atoms from the gas": -0.03}, "gap_eV": {"r²SCAN+rVV10": 1.71, "HSE06-D3(BJ)": 2.68}, "dipole_e_Å": -0.38}]}, "structures": {"about": "Positions in Å of the reacting groups and the atoms that hold them, with the vacuum along +z. The minima and saddles are r²SCAN+rVV10's. The slab is periodic in its plane, so two bonded atoms may be printed a cell apart.", "the path's start": "O78 -1.61 9.53 11.81; O98 -3.87 10.21 13.52; O99 0.35 10.20 13.84; O100 -1.86 7.61 13.83; In102 -1.78 9.67 14.01; In106 -3.67 12.34 14.15; In109 0.17 12.40 14.38; O118 -1.79 11.58 14.93; Cl139 -1.71 10.70 18.38; H140 -1.75 11.25 17.21", "the path's end": "O78 -1.60 9.54 11.84; O98 -3.79 10.23 13.60; O99 0.36 10.27 13.82; O100 -1.90 7.55 13.73; In102 -1.72 9.59 14.09; In106 -3.78 12.37 14.09; In109 0.30 12.46 14.30; O118 -1.75 11.82 14.84; Cl139 -1.46 9.33 16.56; H140 -1.78 11.61 15.79"}, "run_times": ["search for the step's paths with the learned potential PET-MAD and D3(BJ) (140 atoms): 1,350 s on 16 vCPUs (AMD EPYC).", "starts for a second search with the learned potential PET-MAD and D3(BJ) (140 atoms): 330 s on 8 vCPUs (AMD EPYC).", "searches for saddles and their ends with a learned potential, and not DFT (140 atoms): 26 s on one shared H100.", "r²SCAN+rVV10 relaxation in VASP, with the learned potential PET-MAD choosing the steps, 2 runs (138 to 140 atoms): 977 to 1,434 s each on 32 vCPUs (AMD EPYC, Intel Xeon).", "r²SCAN+rVV10 single point in VASP, after a rough start in RPBE, 4 runs (138 to 140 atoms): 439 to 715 s each on 32 vCPUs (AMD EPYC).", "r²SCAN+rVV10 relaxation of a molecule in VASP, with the learned potential PET-MAD choosing the steps (2 atoms): 57 s on 8 vCPUs (AMD EPYC).", "r²SCAN+rVV10 single point of a molecule in VASP, after a rough start in RPBE (2 atoms): 91 s on 8 vCPUs (AMD EPYC).", "r²SCAN+rVV10 search for saddles and their ends in VASP, with the learned potential PET-MAD choosing the steps (140 atoms): 2,937 s on 32 vCPUs (AMD EPYC).", "search for the lowest product with the learned potential PET-MAD and D3(BJ) (140 atoms): 285 s on 16 vCPUs (Intel Xeon).", "rev-vdW-DF2 single point of a molecule in VASP, after a rough start in RPBE (2 atoms): 48 s on 8 vCPUs (AMD EPYC).", "RPBE single point of a molecule in VASP, after a rough start in RPBE (2 atoms): 26 s on 8 vCPUs (AMD EPYC).", "HSE06-D3(BJ) single point of a molecule in VASP, after a rough start in RPBE (2 atoms): 37 s on 8 vCPUs (AMD EPYC).", "rev-vdW-DF2 single point in VASP, after a rough start in RPBE, 2 runs (138 to 140 atoms): 637 to 684 s each on 16 vCPUs (AMD EPYC, Intel Xeon).", "RPBE single point in VASP, after a rough start in RPBE, 2 runs (138 to 140 atoms): 326 to 389 s each on 16 vCPUs (AMD EPYC).", "HSE06-D3(BJ) single point in VASP, after a rough start in RPBE, 2 runs (138 to 140 atoms): 1,323 to 1,808 s each on 32 vCPUs (AMD EPYC).", "r²SCAN+rVV10 force constants by finite differences in VASP, 2 runs (138 to 140 atoms): 12,080 to 16,482 s each on 32 vCPUs (AMD EPYC).", "r²SCAN+rVV10 force constants by finite differences in VASP (2 atoms): 359 s on 8 vCPUs (AMD EPYC)."]}